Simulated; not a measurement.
{"formula": "LaScCu2", "space_group": "R-3m", "property": "orbital make-up of the electronic states", "method": {"name": "r²SCAN, with Löwdin's projections of the states", "program": "our DFT code", "known_error": "In our tests on 61 crystals, our DFT code and VASP agreed within 0.05 eV on a centre and 1 point on a share nine times in ten, but another choice of orbitals often changes a share by 10 to 60% of itself, and typically moves a centre by 0.1 eV, or by 0.3 for an early metal's d and 0.7 for a metal's p."}, "notes": ["Our DFT code projects the states on free atoms' orbitals, made orthogonal by Löwdin's method, and our own script averages over energy, so counts and shares are approximate.", "A shell's centre is the mean energy of the middle 80% of its filled states, over all its element's atoms, and its marks are the means around their 10% and 90% points. Its count includes its share of the bonds, so a formally empty shell has one too.", "Energies are from the Fermi level, and states are counted down to −12 eV, or −17 for La 5d and Sc 3d. A shell may have gaps between its marks, so its centre is a mean and needn't be a level. Weight in a distant band can pull a mark far out, and the centre too.", "Densities of states are of both spins, and are converged to about 5%, except beside narrow peaks and in dips. Those at the Fermi level are averaged over about 0.1 eV, so beside a steep edge they take in its tail.", "The rest of the states lies in shells that aren't named, such as most elements' outer s, or in no orbital, as between the atoms. Most metals' empty p shells aren't projected on, so their neighbours' counts and shares take in part of that weight.", "The d shells of La and Sc are wide enough to take in part of the neighbours' states, so their weight in the filled states and at the Fermi level can be too high.", "The f shell of La is empty in the free atom, so its count is mixed in from other states, and its weight in the filled states and at the Fermi level depends much on the projection."], "structure": {"cell": {"a": 4.596, "c": 14.325}, "sites": [["La", "3a", 0, 0, 0], ["Sc", "3b", 0, 0, 0.5], ["Cu", "6c", 0, 0, 0.203]], "relaxed_in": "r²SCAN", "starting_structure": "a calculated one from the Alexandria database"}, "values": {"filled_shells": {"La 5d": {"electrons_per_atom": 2.5, "centre_eV": -1.85, "lower_mark_eV": -4.3, "upper_mark_eV": -0.3}, "La 4f": {"electrons_per_atom": 0.1, "centre_eV": -1.63, "lower_mark_eV": -3.7, "upper_mark_eV": -0.2}, "Sc 3d": {"electrons_per_atom": 1.8, "centre_eV": -1.65, "lower_mark_eV": -4.1, "upper_mark_eV": -0.2}, "Cu 3d": {"electrons_per_atom": 9.7, "centre_eV": -3.39, "lower_mark_eV": -3.9, "upper_mark_eV": -2.9}}, "states_at_the_fermi_level_per_eV_per_atom": 0.6, "mean_states_per_eV_per_atom_in_ranges_from_the_fermi_level": {"−1.5 to 0 eV": 0.62, "−0.3 to 0 eV": 0.63, "0 to 0.3 eV": 0.92, "0 to 1.5 eV": 1.05}, "shares_at_the_fermi_level_percent": {"La 5d": 37, "Sc 3d": 32, "Cu 3d": 5, "La 4f": 3, "the rest": 23}, "states_at_the_fermi_level_per_eV_per_atom_of_its_element": {"La 5d": 0.89, "La 4f": 0.073, "Sc 3d": 0.78, "Cu 3d": 0.058}}, "ground_state": {"method": "r²SCAN", "program": "our DFT code", "energy_above_hull_meV_per_atom": 62, "magnetic_order": "none"}, "notes_on_the_results": {"notes": ["Within 1.5 eV of the Fermi level the density of states, per eV and atom and averaged over about 0.1 eV, is highest (1.86) at +1.00 eV. It stays above half of that from +0.68 to +1.28 eV. Within 1.5 eV of the Fermi level it is lowest (0.38) at the lower end of that range."]}, "run_times": {"this_property": ["Our DFT code, r²SCAN single point with density of states (4 atoms, 9×9×9 k-mesh, 17×17×17 k-mesh for the density of states): 57 s on 4 vCPUs (Intel Xeon)."]}}